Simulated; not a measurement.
{"film": "amorphous HfO₂", "guest": "Ge", "charge": "+2", "method": "Plane-wave PAW DFT in our DFT code, at Γ, in fixed periodic cells with one added atom of the guest. Many starts were proposed by a learned potential, and r²SCAN found every structure here, with a cutoff of 330 eV, coarse grids and a held total spin. Energies are single points at those structures, with a free spin and the program's search for lower electronic states, in r²SCAN, r²SCAN+rVV10 and PBEsol at 570 eV, and in HSE06 and DD-PBE0 at 510 eV. (The cutoffs are smooth, and the program's warnings quote their upper ends, 10% higher.) Another method may prefer another site, spin or path than r²SCAN's. DD-PBE0 is PBE0 with 1/ε∞ of exact exchange, here 0.23. A full shell with a wide gap was tested for a magnetic state only in r²SCAN. There is no spin–orbit coupling, and no thermal or zero-point term. A cell's highest filled and lowest empty Kohn–Sham levels are given where they lie at the guest, shifted for its images, which can put them outside the gap.", "cells": "The film is modelled by 6 periodic cells, with no surface, which were chosen from 12 for a low energy and a wide gap. First the learned potential PET-MAD-S 1.6 quenched them from the melt at a median rate of about 70 K/ps, with springs to keep hot anions from pairing. r²SCAN, in an earlier build of our DFT code, then aged each by keeping whichever of over 100 local disturbances lowered it, and r²SCAN+rVV10 relaxed it to zero stress. This record uses 4 of them.", "check_against_measurements": "This film and charge haven't been checked. In the method's main check, which it missed, singly charged ions' barriers in SiO₂ and As₂Se₃ were about a quarter too low. Six looser comparisons were from 56% too low to 31% too high, and four disputed or doubtful measurements were missed by factors of 2 to 9.", "known_errors": "Cells' barriers scatter by a median 21% of their mean. A missed chain leaves a barrier too high, and a missed site too low. Searched twice as hard from another seed, 11 barriers under 2.8 eV moved by a mean of 7% (37% at worst). Higher ones are usually too high: 11 moved by a mean of 12% (39% at worst), mostly downwards. The RPA, at r²SCAN's structures, differed from 113 full shells' barriers by a mean of 4%, and VASP's r²SCAN from 14 barriers by 1%. In cells four times as large, 9 barriers at charge +1 moved by a mean of 1.4%, and 3 other saddles weren't found again. Real films have rarer and deeper traps, and other defects, than a few small cells do.", "film_alone": {"atoms_in_a_cell": {"Hf": 36, "O": 72}, "density_g_per_cm3": 9.71, "r²SCAN_permittivity_at_Γ_as_a_median_of_three_cells": {"static": 19.0, "optical": 4.43}, "gap_at_Γ_eV": {"r²SCAN": 4.46, "r²SCAN+rVV10": 4.43, "PBEsol": 3.91, "HSE06": 5.57, "DD-PBE0": 6.14}}, "definitions": "A cell's barrier is the highest top on the lowest chain of hops found that takes the guest from its lowest site to a site at least 10 Å away, and counts from the lowest site. The search, in r²SCAN, pulled the guest from the low sites in many directions, ran elastic bands between some of them, converged the saddles that mattered, and relaxed to both sides of each. The other methods were run only at the first site and r²SCAN's one or two highest tops, so they can miss their own highest. It's that atom's own barrier, with no field and no other defect. The charge is the whole cell's, and the barrier has no correction for its images. The film's strain energy is that of its atoms as they stand, with the guest taken away, over the untouched film. Its lasting change compares the last site with the first, each emptied and relaxed. Two of the film's atoms count as bonded up to 0.33 Å over their covalent radii's sum, unless both are Si, Ge, B or P and they share two or more N, O or C neighbours. A bond is listed as broken or made only if their distance also changes by over 0.5 Å, and a metal's contacts with metals, Si or Ge aren't listed.", "this_charge's_mean_energy_over_the_stablest_at_mid-gap_eV": {"r²SCAN": 0.0, "HSE06": 0.0}, "methods_spread_percent_of_r²SCAN's": 12, "methods_agree_on_the_cells'_order": false, "rates": {"about": "log₁₀ of the rate a second of such a move, from each method's mean barrier, with an assumed prefactor of 10¹³ a second, no field, and the film and the charge unchanged. An error of 0.2 eV is 1.5 powers of ten at 400 °C.", "100 °C": {"r²SCAN": -30.8, "r²SCAN+rVV10": -31.0, "PBEsol": -25.9, "HSE06": -30.2, "DD-PBE0": -30.5, "r²SCAN's_slowest_and_fastest_cells": [-40.5, -26.4]}, "400 °C": {"r²SCAN": -11.3, "r²SCAN+rVV10": -11.4, "PBEsol": -8.6, "HSE06": -11.0, "DD-PBE0": -11.1, "r²SCAN's_slowest_and_fastest_cells": [-16.6, -8.9]}}, "by_cell": {"cell 1": {"search": "5 paths that a learned potential proposed, 534 pulls and 23 bands met 176 sites and 33 converged saddles, in 18,016 force calls, of which the last 4,252 gained little or nothing.", "r²SCAN": {"lowest_site": {"film's_bonds_changed": {"broken": {"Hf–O": 9}, "made": {"Hf–O": 6}}, "neighbours_Å": "O 1.82, O 1.97, O 2.04, O 2.45, Hf 2.88", "guest's_Bader_charge_e": 1.33, "cell's_moment_μB": 0, "highest_filled_level": {"over_the_film's_valence_edge_eV": 0.1, "share_on_the_guest": 0.33}, "film's_strain_energy_eV": 3.34, "atoms_within_3.6_Å_of_the_guest_xyz": "O 1.28 -0.81 1.00; O 1.12 -0.30 -1.58; O -1.02 -1.48 -0.95; O -1.16 -1.46 1.59; O -1.81 0.44 -2.16; Hf -1.47 2.36 -0.74; O 0.54 2.54 -1.30; O -2.68 1.19 0.30; Hf 2.88 -1.16 -0.59; Hf -0.68 -3.06 0.34; Hf 0.52 -1.37 2.88; Hf -0.39 -0.94 -3.09; Hf -3.11 -0.80 -0.60; O 1.39 2.20 2.03; O 3.30 0.68 0.25; O 1.17 -3.10 -0.72; Hf 1.83 1.47 -2.51; O -0.71 3.26 0.98"}, "highest_top": {"distance_from_the_lowest_site_Å": 3.3, "film's_bonds_changed_since_then": {"broken": {"Hf–O": 10}, "made": {"Hf–O": 15}}, "neighbours_Å": "O 1.78, O 1.87, O 2.04, O 2.33, Hf 2.60", "guest's_Bader_charge_e": 1.43, "cell's_moment_μB": 0, "highest_filled_level": {"over_the_film's_valence_edge_eV": 0.71, "share_on_the_guest": 0.28}, "film's_strain_energy_eV": 7.74, "atoms_within_3.6_Å_of_the_guest_xyz": "O -1.36 -0.33 1.10; O 0.29 1.07 -1.51; O -1.07 -1.09 -1.34; O -0.20 2.23 0.63; O 2.57 0.03 -0.36; Hf 2.06 0.17 1.58; O 1.01 -1.95 1.96; Hf -1.39 2.62 -0.95; Hf -0.56 0.00 -3.07; O -2.80 1.50 0.09; Hf -2.84 -1.52 0.05; Hf -1.00 -1.87 2.62; Hf 2.36 1.27 -2.08; O 1.01 0.86 3.24; O 2.45 2.11 1.49"}, "hops": [{"top_eV": 1.54, "top_is": "the highest point of a pull or a band, as no saddle converged", "neighbours_at_the_top_Å": "O 1.84, O 2.08, O 2.30, O 2.36", "next_site_eV": 0.43, "neighbours_there_Å": "O 1.78, O 1.92, O 2.00, Hf 2.81", "guest_moves_Å": 0.2, "film's_largest_move_Å": 2.6, "lesser_sites_passed": 3}, {"top_eV": 3.96, "neighbours_at_the_top_Å": "O 1.78, O 1.87, O 2.04, O 2.33, Hf 2.60", "next_site_eV": 2.02, "neighbours_there_Å": "O 1.77, O 1.84, O 1.88, Hf 2.58", "guest_moves_Å": 4.2, "film's_largest_move_Å": 2.0, "lesser_sites_passed": 2}, {"top_eV": 3.11, "neighbours_at_the_top_Å": "O 1.82, O 1.96, O 2.05, O 2.08, Hf 2.73", "next_site_eV": 2.73, "neighbours_there_Å": "O 1.75, O 1.87, O 1.88, Hf 2.56", "guest_moves_Å": 1.7, "film's_largest_move_Å": 1.5, "lesser_sites_passed": 2}, {"top_eV": 3.64, "neighbours_at_the_top_Å": "O 1.78, O 1.81, O 1.92, Hf 2.60, Hf 3.21", "next_site_eV": 1.02, "neighbours_there_Å": "O 1.83, O 1.91, O 1.93", "guest_moves_Å": 1.8, "film's_largest_move_Å": 1.1, "lesser_sites_passed": 3}, {"top_eV": 1.95, "neighbours_at_the_top_Å": "O 1.80, O 1.89, O 2.42, Hf 2.77", "next_site_eV": 1.39, "neighbours_there_Å": "O 1.87, O 1.89, O 1.89, Hf 2.72", "guest_moves_Å": 2.8, "film's_largest_move_Å": 0.5, "lesser_sites_passed": 1}, {"top_eV": 3.06, "neighbours_at_the_top_Å": "O 1.80, O 1.93, O 2.36, Hf 2.61", "next_site_eV": 2.92, "neighbours_there_Å": "O 1.80, O 1.96, O 2.01, Hf 2.65", "guest_moves_Å": 1.9, "film's_largest_move_Å": 0.8, "lesser_sites_passed": 3}], "film's_bonds_changed_at_the_end": {"broken": {"Hf–O": 9}, "made": {"Hf–O": 10}}, "lasting_change_in_the_film_eV": -0.1}}, "cell 2": {"search": "5 paths that a learned potential proposed, 454 pulls and 25 bands met 168 sites and 41 converged saddles, in 16,234 force calls, of which the last 5,263 gained little or nothing.", "r²SCAN": {"lowest_site": {"film's_bonds_changed": {"broken": {"Hf–O": 24}, "made": {"Hf–O": 30}}, "neighbours_Å": "O 1.86, O 1.89, O 2.07, Hf 2.90", "guest's_Bader_charge_e": 1.32, "cell's_moment_μB": 0, "film's_strain_energy_eV": 2.98, "atoms_within_3.6_Å_of_the_guest_xyz": "O -1.65 0.86 -0.04; O -0.39 -0.58 1.76; O -0.69 -1.37 -1.39; O 0.14 1.53 -1.99; O 1.46 -1.91 0.87; Hf 2.40 -0.09 1.63; Hf -2.94 -0.93 -0.36; O -1.94 -2.34 0.80; O 1.27 1.49 2.46; Hf 1.93 2.26 -1.07; Hf -0.30 -2.72 2.01; Hf -1.82 2.18 -1.96; O 3.02 1.65 0.66; O -2.64 0.16 -2.32; Hf -0.15 0.39 3.54; Hf -0.91 -0.43 -3.44"}, "highest_top": {"distance_from_the_lowest_site_Å": 3.8, "film's_bonds_changed_since_then": {"broken": {"Hf–O": 21}, "made": {"Hf–O": 15}}, "neighbours_Å": "O 1.80, O 1.82, Hf 2.69", "guest's_Bader_charge_e": 1.31, "cell's_moment_μB": 0, "highest_filled_level": {"over_the_film's_valence_edge_eV": 0.07, "share_on_the_guest": 0.29}, "film's_strain_energy_eV": 4.34, "atoms_within_3.6_Å_of_the_guest_xyz": "O -0.33 -1.61 -0.73; O -0.97 0.07 1.54; O -0.82 2.19 -0.78; O 1.48 0.11 -2.12; O -2.57 -0.09 -0.30; O 1.11 -1.97 1.30; Hf 1.28 1.97 -1.31; Hf -0.87 -2.38 1.18; Hf -0.81 2.49 1.25; O 0.78 1.64 2.27; Hf 1.52 -1.91 -1.84; O 2.97 1.43 0.06; O 3.19 -1.37 -0.46; O 1.04 3.33 0.44"}, "hops": [{"top_eV": 1.25, "neighbours_at_the_top_Å": "O 1.91, O 1.93, O 1.96", "next_site_eV": 0.33, "neighbours_there_Å": "O 1.78, O 1.81, O 2.04, Hf 2.76", "guest_moves_Å": 1.0, "film's_largest_move_Å": 2.9, "lesser_sites_passed": 4}, {"top_eV": 1.17, "neighbours_at_the_top_Å": "O 1.79, O 1.81, O 2.01, Hf 2.83", "next_site_eV": 0.35, "neighbours_there_Å": "O 1.81, O 1.81, O 1.99, Hf 2.88", "guest_moves_Å": 0.1, "film's_largest_move_Å": 1.5, "lesser_sites_passed": 1}, {"top_eV": 1.83, "neighbours_at_the_top_Å": "O 1.85, O 1.86, O 2.31, Hf 3.26", "next_site_eV": 0.4, "neighbours_there_Å": "O 1.85, O 1.86, O 2.08, Hf 3.07", "guest_moves_Å": 1.5, "film's_largest_move_Å": 2.0, "lesser_sites_passed": 1}, {"top_eV": 2.93, "neighbours_at_the_top_Å": "O 1.80, O 1.82, Hf 2.69", "next_site_eV": 0.46, "neighbours_there_Å": "O 1.87, O 1.90, O 1.94, O 2.25, Hf 2.79", "guest_moves_Å": 7.8, "film's_largest_move_Å": 0.7, "lesser_sites_passed": 4}, {"top_eV": 1.71, "top_is": "the highest point of a pull or a band, as no saddle converged", "neighbours_at_the_top_Å": "O 1.84, O 1.85, O 1.88, O 2.25", "next_site_eV": 0.7, "neighbours_there_Å": "O 1.81, O 1.83, O 1.90, O 2.44, Hf 2.86", "guest_moves_Å": 0.3, "film's_largest_move_Å": 1.4, "lesser_sites_passed": 1}, {"top_eV": 1.63, "neighbours_at_the_top_Å": "O 1.75, O 1.78, Hf 2.84", "next_site_eV": 1.31, "neighbours_there_Å": "O 1.78, O 1.79, O 1.97, Hf 2.71", "guest_moves_Å": 1.6, "film's_largest_move_Å": 0.6}], "film's_bonds_changed_at_the_end": {"broken": {"Hf–O": 23}, "made": {"Hf–O": 18}}, "lasting_change_in_the_film_eV": 1.38}}, "cell 3": {"search": "5 paths that a learned potential proposed, 214 pulls and 10 bands met 112 sites and 24 converged saddles, in 8,558 force calls, of which the last 4,780 gained little or nothing.", "r²SCAN": {"lowest_site": {"film's_bonds_changed": "none", "neighbours_Å": "O 1.95, O 2.00, O 2.04", "guest's_Bader_charge_e": 1.34, "cell's_moment_μB": 0, "highest_filled_level": {"over_the_film's_valence_edge_eV": 0.09, "share_on_the_guest": 0.35}, "film's_strain_energy_eV": 2.66, "atoms_within_3.6_Å_of_the_guest_xyz": "O -1.39 -0.73 1.16; O 0.93 -1.71 0.44; O -1.33 -0.34 -1.50; O 0.88 1.07 -2.42; O -1.08 1.65 2.21; O 1.48 1.14 2.49; Hf 0.30 -1.86 2.59; Hf -2.85 -1.48 -0.12; O 0.78 3.21 0.42; Hf -2.40 1.65 -1.70; O -1.59 -2.79 -1.08; Hf 1.21 2.79 -1.62; O 2.83 2.04 -0.53; O -3.51 0.46 -0.48; Hf -0.90 -1.86 -2.94"}, "highest_top": {"distance_from_the_lowest_site_Å": 4.2, "film's_bonds_changed_since_then": {"broken": {"Hf–O": 8}, "made": {"Hf–O": 5}}, "neighbours_Å": "O 1.88, O 1.90", "guest's_Bader_charge_e": 1.32, "cell's_moment_μB": 0, "highest_filled_level": {"over_the_film's_valence_edge_eV": 0.52, "share_on_the_guest": 0.31}, "film's_strain_energy_eV": 4.17, "atoms_within_3.6_Å_of_the_guest_xyz": "O 1.66 -0.59 0.65; O -0.33 -0.97 -1.60; O -0.65 -2.36 0.60; O -0.51 1.96 1.59; O -2.52 0.71 -0.21; O -0.75 1.87 -1.87; Hf -2.04 0.34 -2.17; Hf 1.43 -2.59 0.59; Hf 1.17 2.86 0.70; O 2.58 -0.67 -1.99; O 0.93 -1.93 2.65; Hf 2.05 -0.14 2.74; Hf -1.28 -2.95 -1.28; O 2.10 1.81 2.07; Hf -2.35 2.48 0.57; O 1.43 2.90 -1.31; O 1.14 -3.09 -1.34; Hf 1.20 -1.54 -3.02"}, "hops": [{"top_eV": 0.98, "neighbours_at_the_top_Å": "O 1.83, O 2.05, O 2.42", "next_site_eV": 0.64, "neighbours_there_Å": "O 1.82, O 2.01", "guest_moves_Å": 1.9, "film's_largest_move_Å": 1.3, "lesser_sites_passed": 4}, {"top_eV": 3.14, "neighbours_at_the_top_Å": "O 1.88, O 1.90", "next_site_eV": 1.68, "neighbours_there_Å": "O 1.80, O 1.89, O 1.92, Hf 2.85, Hf 3.23", "guest_moves_Å": 3.8, "film's_largest_move_Å": 1.0, "lesser_sites_passed": 1}, {"top_eV": 2.39, "neighbours_at_the_top_Å": "O 1.78, O 1.79, Hf 2.89, Hf 3.04", "next_site_eV": 1.15, "neighbours_there_Å": "O 1.79, O 1.81, O 1.82, Hf 2.62", "guest_moves_Å": 1.4, "film's_largest_move_Å": 1.6}, {"top_eV": 3.09, "neighbours_at_the_top_Å": "O 1.80, O 1.99, O 2.03, Hf 2.87", "next_site_eV": 1.17, "neighbours_there_Å": "O 1.90, O 1.93, O 1.97, Hf 2.99, Hf 3.03", "guest_moves_Å": 3.2, "film's_largest_move_Å": 1.3, "lesser_sites_passed": 7}, {"top_eV": 2.31, "neighbours_at_the_top_Å": "O 1.89, O 1.89, O 2.04, Hf 3.13", "next_site_eV": 1.84, "neighbours_there_Å": "O 1.91, O 1.94, O 1.97", "guest_moves_Å": 0.8, "film's_largest_move_Å": 1.6}, {"top_eV": 2.77, "neighbours_at_the_top_Å": "O 1.91, O 1.96, O 1.98, Hf 2.96", "next_site_eV": 0.7, "neighbours_there_Å": "O 1.86, O 1.87, O 1.93, Hf 2.81", "guest_moves_Å": 2.1, "film's_largest_move_Å": 1.1}], "film's_bonds_changed_at_the_end": {"broken": {"Hf–O": 5}, "made": {"Hf–O": 5}}, "lasting_change_in_the_film_eV": 1.5}}, "cell 4": {"search": "13 paths that a learned potential proposed, 515 pulls and 19 bands met 241 sites and 71 converged saddles, in 22,007 force calls, of which the last 5,359 gained little or nothing. It had gone on from a lower site that was found after it first ended.", "r²SCAN": {"lowest_site": {"film's_bonds_changed": {"broken": {"Hf–O": 18}, "made": {"Hf–O": 18}}, "neighbours_Å": "O 1.93, O 1.96, O 2.00", "guest's_Bader_charge_e": 1.35, "cell's_moment_μB": 0, "highest_filled_level": {"over_the_film's_valence_edge_eV": 0.39, "share_on_the_guest": 0.39}, "film's_strain_energy_eV": 2.43, "atoms_within_3.6_Å_of_the_guest_xyz": "O 0.06 0.11 -1.93; O -1.68 -0.84 0.59; O 0.58 -1.90 -0.20; O 2.69 -0.27 -0.32; Hf -1.26 -2.82 0.28; O 0.41 1.29 2.79; O -0.11 3.20 0.41; Hf 0.09 -2.03 -2.68; Hf 2.58 -2.03 0.74; O -1.68 -2.34 -1.76; O 2.24 2.25 -1.18; Hf 2.43 0.43 -2.36; Hf 0.36 2.95 -1.75"}, "highest_top": {"distance_from_the_lowest_site_Å": 8.2, "film's_bonds_changed_since_then": {"broken": {"Hf–O": 8}, "made": {"Hf–O": 9}}, "neighbours_Å": "O 1.85, O 1.93, O 2.21, O 2.25, O 2.32", "guest's_Bader_charge_e": 1.33, "cell's_moment_μB": 0, "highest_filled_level": {"over_the_film's_valence_edge_eV": 0.95, "share_on_the_guest": 0.32}, "film's_strain_energy_eV": 6.56, "atoms_within_3.6_Å_of_the_guest_xyz": "O -0.33 -1.77 0.44; O -0.30 -0.56 -1.82; O -1.93 0.42 0.99; O 2.14 0.23 -0.67; O -0.82 1.99 -0.88; Hf 0.32 2.95 0.39; Hf 2.59 0.56 1.51; Hf -2.28 -1.61 1.31; O -2.47 -1.75 -0.74; Hf -0.82 -2.62 -1.58; Hf 2.64 -1.74 -0.87; Hf -2.77 1.68 -0.51; O 2.66 -1.49 1.23; O 1.76 2.39 1.78; O -0.62 2.65 2.23; O -1.47 -0.65 3.19"}, "hops": [{"top_eV": 1.96, "neighbours_at_the_top_Å": "O 1.81, O 1.93, Hf 2.96", "next_site_eV": 1.68, "neighbours_there_Å": "O 1.79, O 1.91, O 1.97, Hf 2.74", "guest_moves_Å": 3.9, "film's_largest_move_Å": 0.6, "lesser_sites_passed": 3}, {"top_eV": 2.02, "top_is": "the highest point of a pull or a band, as no saddle converged", "neighbours_at_the_top_Å": "O 1.80, O 1.88, O 2.06, O 2.46, Hf 2.64", "next_site_eV": 1.67, "neighbours_there_Å": "O 1.80, O 1.93, O 2.00, O 2.37, Hf 2.71", "guest_moves_Å": 0.2, "film's_largest_move_Å": 0.8, "lesser_sites_passed": 1}, {"top_eV": 2.74, "neighbours_at_the_top_Å": "O 1.79, O 1.90, O 2.41, O 2.42, Hf 2.69, Hf 3.00", "next_site_eV": 1.59, "neighbours_there_Å": "O 1.77, O 1.84, O 2.04, Hf 2.81", "guest_moves_Å": 3.1, "film's_largest_move_Å": 2.0, "lesser_sites_passed": 2}, {"top_eV": 2.42, "neighbours_at_the_top_Å": "O 1.77, O 1.87, O 2.31, O 2.38, Hf 2.89", "next_site_eV": 1.81, "neighbours_there_Å": "O 1.79, O 1.79, O 1.96, O 2.40, Hf 2.57", "guest_moves_Å": 1.7, "film's_largest_move_Å": 0.5, "lesser_sites_passed": 1}, {"top_eV": 2.9, "neighbours_at_the_top_Å": "O 1.91, O 1.96, O 2.09, O 2.42, Hf 2.80", "next_site_eV": 2.21, "neighbours_there_Å": "O 1.87, O 1.88, O 1.97, Hf 2.97", "guest_moves_Å": 0.7, "film's_largest_move_Å": 1.9, "lesser_sites_passed": 1}, {"top_eV": 2.92, "neighbours_at_the_top_Å": "O 1.85, O 1.93, O 2.21, O 2.25, O 2.32", "next_site_eV": 0.02, "neighbours_there_Å": "O 1.87, O 1.90, O 1.92, Hf 2.88", "guest_moves_Å": 4.4, "film's_largest_move_Å": 1.6, "lesser_sites_passed": 8}], "film's_bonds_changed_at_the_end": {"broken": {"Hf–O": 1}, "made": {"Hf–O": 1}}, "lasting_change_in_the_film_eV": 0.0}}}, "doubts": ["Some of these results are doubtful; see the notes after them."], "notes_on_the_results": {"doubts": ["In cell 2 the guest leaves the film damaged, so a lower way probably exists, which may be a collective one.", "In cell 3 the guest leaves the film damaged, so a lower way probably exists, which may be a collective one."]}, "run_times": ["further relaxations at one charge, in r²SCAN at the searches' cutoff, in our DFT code, 4 runs (109 atoms): 76 to 85 s each on one H100.", "a stretch of the search for hops, in r²SCAN at the searches' cutoff, in our DFT code, 10 runs (109 atoms): 445 to 1,804 s each on one H100.", "searches for saddles and their ends with a learned potential, and not DFT, 10 runs (109 atoms): 324 to 961 s each on one shared H100.", "saddles from proposed paths, in r²SCAN at the searches' cutoff, in our DFT code, 5 runs (109 atoms): 68 to 187 s each on one H100.", "bands that could complete a lower chain, in r²SCAN at the searches' cutoff, in our DFT code, 3 runs (109 atoms): 52 to 84 s each on one H100.", "single points in r²SCAN, with the search for lower states, in our DFT code, 17 runs (108 to 109 atoms): 124 to 1,007 s each on 8 vCPUs (AMD EPYC 9755).", "single points in r²SCAN, then r²SCAN+rVV10, then PBEsol, with the search for lower states, in our DFT code, 10 runs (109 atoms): 188 to 328 s each on 8 vCPUs (AMD EPYC 9755).", "single points in HSE06, then DD-PBE0, with the search for lower states, in our DFT code, 10 runs (109 atoms): 17 to 28 s each on one H100.", "relaxations of the film with the guest taken out, in r²SCAN at the searches' cutoff, in our DFT code, 5 runs (108 atoms): 313 to 837 s each on 4 vCPUs (AMD EPYC 9755)."]}